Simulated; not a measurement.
{"formula": "Ca2AgGa6Sn", "space_group": "P-4m2", "property": "orbital make-up of the electronic states", "method": {"name": "r²SCAN, with Löwdin's projections of the states", "program": "our DFT code", "known_error": "In our tests on 61 crystals, our DFT code and VASP agreed within 0.05 eV on a centre and 1 point on a share nine times in ten, but another choice of orbitals often changes a share by 10 to 60% of itself, and typically moves a centre by 0.1 eV, or by 0.3 for an early metal's d and 0.7 for a metal's p."}, "notes": ["Our DFT code projects the states on free atoms' orbitals, made orthogonal by Löwdin's method, and our own script averages over energy, so counts and shares are approximate.", "A shell's centre is the mean energy of the middle 80% of its filled states, over all its element's atoms, and its marks are the means around their 10% and 90% points. Its count includes its share of the bonds, so a formally empty shell has one too.", "Energies are from the Fermi level, and states are counted down to −12 eV, or −17 for Ga 4s, Ga 4p, Sn 5s and Sn 5p. A shell may have gaps between its marks, so its centre is a mean and needn't be a level. Weight in a distant band can pull a mark far out, and the centre too.", "Densities of states are of both spins, and are converged to about 5%, except beside narrow peaks and in dips. Those at the Fermi level are averaged over about 0.1 eV, so beside a steep edge they take in its tail.", "The rest of the states lies in shells that aren't named, such as most elements' outer s, or in no orbital, as between the atoms. Most metals' empty p shells aren't projected on, so their neighbours' counts and shares take in part of that weight.", "The empty d shell of Ca is projected on for the shares, and not for the counts.", "The d shell of Ca is wide enough to take in part of the neighbours' states, so its weight at the Fermi level can be too high.", "These states are calculated without spin–orbit coupling, which would split Sn 5p.", "The remaining notes are on the crystal's structure and ground state.", "r²SCAN puts grey tin, the reference for Sn, about 0.1 eV per atom too far below white tin, the metal (against the real difference in Mehl et al., arXiv:2010.07168). So a metal's formation energy can be about 0.1 eV too high for each Sn atom, as our fit to measured intermetallics also finds, with a wide scatter. That changes its energy above the hull only where elemental Sn is a competing phase."], "values": {"filled_shells": {"Ag 4d": {"electrons_per_atom": 9.8, "centre_eV": -5.43, "lower_mark_eV": -6.3, "upper_mark_eV": -4.3}, "Ga 4s": {"electrons_per_atom": 1.1, "centre_eV": -6.98, "lower_mark_eV": -10.3, "upper_mark_eV": -2.3}, "Ga 4p": {"electrons_per_atom": 2.4, "centre_eV": -3.6, "lower_mark_eV": -8.5, "upper_mark_eV": -0.9}, "Sn 5s": {"electrons_per_atom": 1.3, "centre_eV": -8.22, "lower_mark_eV": -10.5, "upper_mark_eV": -3.2}, "Sn 5p": {"electrons_per_atom": 2.8, "centre_eV": -3.92, "lower_mark_eV": -8.0, "upper_mark_eV": -1.2}}, "states_at_the_fermi_level_per_eV_per_atom": 0.21, "mean_states_per_eV_per_atom_in_ranges_from_the_fermi_level": {"−1.5 to 0 eV": 0.3, "−0.3 to 0 eV": 0.22, "0 to 0.3 eV": 0.27, "0 to 1.5 eV": 0.38}, "shares_at_the_fermi_level_percent": {"Ga 4p": 54, "Ca 3d": 17, "Ga 4s": 13, "Sn 5p": 5, "Ag 4d": 2, "Sn 5s": 2, "the rest": 7}, "states_at_the_fermi_level_per_eV_per_atom_of_its_element": {"Ca 3d": 0.18, "Ag 4d": 0.046, "Ga 4s": 0.045, "Ga 4p": 0.19, "Sn 5s": 0.045, "Sn 5p": 0.1}}, "structure": {"cell": {"a": 4.355, "c": 10.964}, "sites": [["Ca", "2g", 0, 0.5, 0.2618], ["Ag", "1a", 0, 0, 0], ["Ga", "1c", 0.5, 0.5, 0.5], ["Ga", "1d", 0, 0, 0.5], ["Ga", "2g", 0, 0.5, 0.6291], ["Ga", "2g", 0, 0.5, 0.8513], ["Sn", "1b", 0.5, 0.5, 0]], "relaxed_in": "r²SCAN", "starting_structure": "a calculated one, made by putting other elements into a structure from the Materials Project or the Crystallography Open Database and relaxing it with the learned potential PET-OMat"}, "ground_state": {"method": "r²SCAN", "program": "our DFT code", "energy_above_hull_meV_per_atom": 28, "magnetic_order": "none"}, "notes_on_the_results": {"notes": ["Within 1.5 eV of the Fermi level the density of states, per eV and atom and averaged over about 0.1 eV, is highest (0.65) at +0.75 eV. Within 1.5 eV of the Fermi level it is lowest (0.11) at +0.45 eV."]}, "run_times": {"this_property": ["Our DFT code, r²SCAN single point with density of states, 2 runs (10 atoms, 256 k-points, 1,350-point k-mesh for the density of states): 33 s each on 16 vCPUs (AMD EPYC).", "Of these, the runs added for the analysis of the shells (methods run: r²SCAN) used 8.8 vCPU-minutes.", "Of these, the runs added for the analysis of the Fermi level (methods run: r²SCAN) used 8.8 vCPU-minutes.", "A calculation may also rest on runs that weren't added for it."]}}